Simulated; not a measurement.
{"formula": "Ba5P4", "space_group": "Cmce", "property": "shifts of the vibrations at Γ with pressure", "method": {"name": "harmonic modes at Γ, from force constants by displacements in r²SCAN+rVV10, in cells with 2% less and more volume, with the shape and atoms relaxed", "program": "The DFT code, with our own scripts for the modes and their slopes", "known_error": "In our tests on 14 insulators without moments, half of 62 measured slopes, all under 10 cm⁻¹ per GPa, were met within 0.4, and nine in ten within 1.1."}, "notes": ["A Grüneisen parameter is −d ln ν/d ln V, and a slope is that times the frequency over the bulk modulus, both at zero pressure and 0 K.", "Under 50 cm⁻¹ neither a Grüneisen parameter nor a slope counts as a value, since a small error in the forces can change them much.", "In our tests, two codes' Grüneisen parameters differed by up to 0.15 for lines above 170 cm⁻¹, and mostly by up to 0.4 for those from 90 to 150, and none under 90 was compared. For a line near 90 cm⁻¹ that pressure softens fast, they were −5.9 and −4.4.", "Polar modes are taken at their transverse frequencies.", "Wavevectors q are in the reciprocal axes of the conventional cell.", "The remaining notes are on the crystal's structure and ground state.", "The gap in r²SCAN+rVV10 is typically 20 to 30% too narrow, by our tests."], "caution": "Some of these results are doubtful; see the notes after them.", "values": {"highest_mode_slope_cm-1_per_GPa": 5.7, "highest_mode_gruneisen_parameter": 0.6, "least_gruneisen_parameter_of_modes_from_50_cm-1": -0.1, "modes": [{"frequency_cm-1": 30, "symmetry": "B1u", "allowed_in": "infrared", "gruneisen_parameter": null, "slope_cm-1_per_GPa": null, "kinetic_energy_and_motion": "Ba 92%"}, {"frequency_cm-1": 35, "symmetry": "B2u", "allowed_in": "infrared", "gruneisen_parameter": null, "slope_cm-1_per_GPa": null, "kinetic_energy_and_motion": "Ba 96%"}, {"frequency_cm-1": 46, "symmetry": "B1g", "allowed_in": "Raman", "gruneisen_parameter": null, "slope_cm-1_per_GPa": null, "kinetic_energy_and_motion": "Ba 96%"}, {"frequency_cm-1": 46, "symmetry": "B1u", "allowed_in": "infrared", "gruneisen_parameter": null, "slope_cm-1_per_GPa": null, "kinetic_energy_and_motion": "Ba 93%"}, {"frequency_cm-1": 57, "symmetry": "B2g", "allowed_in": "Raman", "gruneisen_parameter": 1.9, "slope_cm-1_per_GPa": 2.8, "kinetic_energy_and_motion": "Ba 99%"}, {"frequency_cm-1": 62, "symmetry": "B3u", "allowed_in": "infrared", "gruneisen_parameter": 0.3, "slope_cm-1_per_GPa": 0.6, "kinetic_energy_and_motion": "Ba 95%"}, {"frequency_cm-1": 63, "symmetry": "Au", "allowed_in": "neither Raman nor infrared", "gruneisen_parameter": 1.0, "slope_cm-1_per_GPa": 1.7, "kinetic_energy_and_motion": "Ba 88%"}, {"frequency_cm-1": 65, "symmetry": "B2u", "allowed_in": "infrared", "gruneisen_parameter": 1.4, "slope_cm-1_per_GPa": 2.4, "kinetic_energy_and_motion": "Ba 99%"}, {"frequency_cm-1": 67, "symmetry": "Au", "allowed_in": "neither Raman nor infrared", "gruneisen_parameter": 1.0, "slope_cm-1_per_GPa": 1.7, "kinetic_energy_and_motion": "Ba 99%"}, {"frequency_cm-1": 70, "symmetry": "Ag", "allowed_in": "Raman", "gruneisen_parameter": 0.1, "slope_cm-1_per_GPa": 0.2, "kinetic_energy_and_motion": "Ba 98%"}, {"frequency_cm-1": 72, "symmetry": "B1g", "allowed_in": "Raman", "gruneisen_parameter": 1.2, "slope_cm-1_per_GPa": 2.3, "kinetic_energy_and_motion": "Ba 98%"}, {"frequency_cm-1": 72, "symmetry": "B1u", "allowed_in": "infrared", "gruneisen_parameter": -0.1, "slope_cm-1_per_GPa": -0.2, "kinetic_energy_and_motion": "Ba 90%"}, {"frequency_cm-1": 73, "symmetry": "B3g", "allowed_in": "Raman", "gruneisen_parameter": 0.9, "slope_cm-1_per_GPa": 1.7, "kinetic_energy_and_motion": "Ba 97%"}, {"frequency_cm-1": 80, "symmetry": "B3u", "allowed_in": "infrared", "gruneisen_parameter": 1.8, "slope_cm-1_per_GPa": 3.7, "kinetic_energy_and_motion": "Ba 100%"}, {"frequency_cm-1": 87, "symmetry": "Ag", "allowed_in": "Raman", "gruneisen_parameter": 1.6, "slope_cm-1_per_GPa": 3.6, "kinetic_energy_and_motion": "Ba 100%"}, {"frequency_cm-1": 89, "symmetry": "B1u", "allowed_in": "infrared", "gruneisen_parameter": 1.7, "slope_cm-1_per_GPa": 3.9, "kinetic_energy_and_motion": "Ba 91%"}, {"frequency_cm-1": 89, "symmetry": "B2g", "allowed_in": "Raman", "gruneisen_parameter": 0.4, "slope_cm-1_per_GPa": 1.0, "kinetic_energy_and_motion": "Ba 94%"}, {"frequency_cm-1": 90, "symmetry": "B2u", "allowed_in": "infrared", "gruneisen_parameter": 1.7, "slope_cm-1_per_GPa": 3.9, "kinetic_energy_and_motion": "Ba 95%"}, {"frequency_cm-1": 91, "symmetry": "B1g", "allowed_in": "Raman", "gruneisen_parameter": 0.7, "slope_cm-1_per_GPa": 1.6, "kinetic_energy_and_motion": "Ba 94%"}, {"frequency_cm-1": 94, "symmetry": "Au", "allowed_in": "neither Raman nor infrared", "gruneisen_parameter": 0.0, "slope_cm-1_per_GPa": 0.1, "kinetic_energy_and_motion": "Ba 90%"}, {"frequency_cm-1": 95, "symmetry": "B2u", "allowed_in": "infrared", "gruneisen_parameter": 0.1, "slope_cm-1_per_GPa": 0.3, "kinetic_energy_and_motion": "Ba 79%, P 21%"}, {"frequency_cm-1": 98, "symmetry": "B3u", "allowed_in": "infrared", "gruneisen_parameter": 0.7, "slope_cm-1_per_GPa": 1.9, "kinetic_energy_and_motion": "Ba 100%"}, {"frequency_cm-1": 102, "symmetry": "B3g", "allowed_in": "Raman", "gruneisen_parameter": 0.9, "slope_cm-1_per_GPa": 2.3, "kinetic_energy_and_motion": "Ba 100%"}, {"frequency_cm-1": 104, "symmetry": "B2g", "allowed_in": "Raman", "gruneisen_parameter": 1.1, "slope_cm-1_per_GPa": 2.9, "kinetic_energy_and_motion": "Ba 99%"}, {"frequency_cm-1": 117, "symmetry": "B3g", "allowed_in": "Raman", "gruneisen_parameter": 1.2, "slope_cm-1_per_GPa": 3.7, "kinetic_energy_and_motion": "Ba 99%"}, {"frequency_cm-1": 118, "symmetry": "Ag", "allowed_in": "Raman", "gruneisen_parameter": 1.1, "slope_cm-1_per_GPa": 3.4, "kinetic_energy_and_motion": "Ba 99%"}, {"frequency_cm-1": 120, "symmetry": "B2u", "allowed_in": "infrared", "gruneisen_parameter": 1.8, "slope_cm-1_per_GPa": 5.6, "kinetic_energy_and_motion": "P 85%; shifts P₂ groups"}, {"frequency_cm-1": 120, "symmetry": "B1u", "allowed_in": "infrared", "gruneisen_parameter": 1.7, "slope_cm-1_per_GPa": 5.2, "kinetic_energy_and_motion": "P 83%, Ba 17%; shifts P₂ groups"}, {"frequency_cm-1": 121, "symmetry": "Au", "allowed_in": "neither Raman nor infrared", "gruneisen_parameter": 0.8, "slope_cm-1_per_GPa": 2.6, "kinetic_energy_and_motion": "Ba 94%"}, {"frequency_cm-1": 155, "symmetry": "B3g", "allowed_in": "Raman", "gruneisen_parameter": 1.9, "slope_cm-1_per_GPa": 7.5, "kinetic_energy_and_motion": "P 98%; turns P₂ groups"}, {"frequency_cm-1": 159, "symmetry": "B3u", "allowed_in": "infrared", "gruneisen_parameter": 1.5, "slope_cm-1_per_GPa": 6.1, "kinetic_energy_and_motion": "P 82%, Ba 18%; shifts P₂ groups"}, {"frequency_cm-1": 159, "symmetry": "B2u", "allowed_in": "infrared", "gruneisen_parameter": 1.9, "slope_cm-1_per_GPa": 8.0, "kinetic_energy_and_motion": "P 81%, Ba 19%; shifts P₂ groups"}, {"frequency_cm-1": 160, "symmetry": "B1u", "allowed_in": "infrared", "gruneisen_parameter": 1.8, "slope_cm-1_per_GPa": 7.3, "kinetic_energy_and_motion": "P 86%; shifts P₂ groups"}, {"frequency_cm-1": 168, "symmetry": "Au", "allowed_in": "neither Raman nor infrared", "gruneisen_parameter": 1.3, "slope_cm-1_per_GPa": 5.5, "kinetic_energy_and_motion": "P 80%, Ba 20%; shifts P₂ groups"}, {"frequency_cm-1": 168, "symmetry": "Ag", "allowed_in": "Raman", "gruneisen_parameter": 1.5, "slope_cm-1_per_GPa": 6.5, "kinetic_energy_and_motion": "P 100%; turns P₂ groups"}, {"frequency_cm-1": 168, "symmetry": "B1u", "allowed_in": "infrared", "gruneisen_parameter": 1.7, "slope_cm-1_per_GPa": 7.4, "kinetic_energy_and_motion": "P 82%, Ba 18%"}, {"frequency_cm-1": 171, "symmetry": "B1g", "allowed_in": "Raman", "gruneisen_parameter": 1.49, "slope_cm-1_per_GPa": 6.6, "kinetic_energy_and_motion": "P 96%"}, {"frequency_cm-1": 176, "symmetry": "B2g", "allowed_in": "Raman", "gruneisen_parameter": 1.05, "slope_cm-1_per_GPa": 4.8, "kinetic_energy_and_motion": "P 99%; turns P₂ groups"}, {"frequency_cm-1": 180, "symmetry": "B1g", "allowed_in": "Raman", "gruneisen_parameter": 1.45, "slope_cm-1_per_GPa": 6.7, "kinetic_energy_and_motion": "P 98%"}, {"frequency_cm-1": 186, "symmetry": "Au", "allowed_in": "neither Raman nor infrared", "gruneisen_parameter": 1.17, "slope_cm-1_per_GPa": 5.6, "kinetic_energy_and_motion": "P 91%"}, {"frequency_cm-1": 188, "symmetry": "B2u", "allowed_in": "infrared", "gruneisen_parameter": 1.66, "slope_cm-1_per_GPa": 8.0, "kinetic_energy_and_motion": "P 87%"}, {"frequency_cm-1": 194, "symmetry": "B1u", "allowed_in": "infrared", "gruneisen_parameter": 1.64, "slope_cm-1_per_GPa": 8.2, "kinetic_energy_and_motion": "P 98%"}, {"frequency_cm-1": 195, "symmetry": "B2g", "allowed_in": "Raman", "gruneisen_parameter": 1.42, "slope_cm-1_per_GPa": 7.1, "kinetic_energy_and_motion": "P 94%"}, {"frequency_cm-1": 201, "symmetry": "B3g", "allowed_in": "Raman", "gruneisen_parameter": 1.06, "slope_cm-1_per_GPa": 5.5, "kinetic_energy_and_motion": "P 98%"}, {"frequency_cm-1": 202, "symmetry": "Ag", "allowed_in": "Raman", "gruneisen_parameter": 1.05, "slope_cm-1_per_GPa": 5.5, "kinetic_energy_and_motion": "P 97%"}, {"frequency_cm-1": 208, "symmetry": "B1g", "allowed_in": "Raman", "gruneisen_parameter": 1.34, "slope_cm-1_per_GPa": 7.2, "kinetic_energy_and_motion": "P 95%"}, {"frequency_cm-1": 210, "symmetry": "B3u", "allowed_in": "infrared", "gruneisen_parameter": 1.04, "slope_cm-1_per_GPa": 5.6, "kinetic_energy_and_motion": "P 97%"}, {"frequency_cm-1": 226, "symmetry": "B2u", "allowed_in": "infrared", "gruneisen_parameter": 1.2, "slope_cm-1_per_GPa": 7.0, "kinetic_energy_and_motion": "P 99%"}, {"frequency_cm-1": 235, "symmetry": "B2g", "allowed_in": "Raman", "gruneisen_parameter": 1.3, "slope_cm-1_per_GPa": 7.9, "kinetic_energy_and_motion": "P 99%"}, {"frequency_cm-1": 366, "symmetry": "Ag", "allowed_in": "Raman", "gruneisen_parameter": 0.61, "slope_cm-1_per_GPa": 5.8, "kinetic_energy_and_motion": "P 100%; stretches P–P"}, {"frequency_cm-1": 367, "symmetry": "B3g", "allowed_in": "Raman", "gruneisen_parameter": 0.6, "slope_cm-1_per_GPa": 5.7, "kinetic_energy_and_motion": "P 100%; stretches P–P"}], "bulk_modulus_GPa": 39, "percent_change_of_axes_for_1_percent_of_volume": {"a": 0.34, "b": 0.33, "c": 0.34}}, "structure": {"cell": {"a": 16.526, "b": 8.346, "c": 8.429}, "sites": [["Ba", "4a", 0, 0, 0], ["Ba", "16g", 0.1471, 0.1686, 0.3359], ["P", "8d", 0.1975, 0, 0], ["P", "8f", 0, 0.0977, 0.5961]], "relaxed_in": "r²SCAN+rVV10", "starting_structure": "a calculated one from the Materials Project"}, "ground_state": {"method": "r²SCAN+rVV10", "program": "dft", "energy_above_hull_meV_per_atom": 0, "magnetic_order": "none"}, "notes_on_the_results": {"notes": ["Its harmonic spectrum, by frozen waves, leaves it unsettled whether any mode is imaginary. The lowest came out at 6i cm⁻¹ at the zone-boundary point q = (1, 0, 0)."]}, "run_times": {"this_property": ["r²SCAN+rVV10 relaxation in a fixed cell, 6 runs (18 atoms, 90 k-points): from 12 s (1 step) to 26 s (4 steps) on 16 vCPUs (AMD EPYC), summing to 1.9 min.", "r²SCAN+rVV10 finite-difference Γ-point phonons with their ground state, 4 runs (18 atoms): from 2.2 min (48 k-points) to 6.8 min (144 k-points) on 16 vCPUs (AMD EPYC), summing to 21 min.", "Together these used 6.1 vCPU-hours."]}}